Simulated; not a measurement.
{"defect": "a dangling bond on Si, backed by two O and one Ge", "passivant": "OH", "place": "1.1 Å into the amorphous SiO₂ from interface 2, Ge(001) under SiO₂", "stack": "SiO₂ on Ge(001)", "series": ["one dangling bond's passivants (at H101, a dangling bond on Si, backed by two O and one Ge) in a stack of SiO₂ on Ge(001), by the passivant", "OH on the dangling bonds in a stack of SiO₂ on Ge(001)"], "model": "The clean cell has 201 atoms and is 11.4 × 11.4 Å in the plane. It repeats 17 Å of Ge and 12 Å of amorphous SiO₂, with no vacuum. In the plane the Ge has r²SCAN's lattice constant (a = 5.677 Å). The film is one small, fully bonded network of about 2.2 g/cm³, which stands in for the glass. The channel's atoms with one, two and three bonds to O number 2, 5 and 0 at interface 1, and 2, 6 and 0 at interface 2. The cell is one of 48 networks that were annealed by switching bonds under a model of springs, with four H atoms on chosen sorts of site. The learned potential PET-MAD relaxed the lowest, and r²SCAN chose among eight for a low energy, a clean gap, a small field in the channel and a usual density. The cell was aged until 47 anneals and pushes with PET-MAD proposed nothing that r²SCAN put 0.01 eV lower. r²SCAN then relaxed its atoms and its period. A real interface has many local structures, and this is only one.", "method": "Plane-wave PAW DFT in our DFT code, with waves that fade out about a cutoff of 510 eV and end at 561, the one k-point (¼, ¼, ¼) and 0.01 eV of Gaussian smearing. The meta-GGA r²SCAN and the screened hybrid HSE06 each relaxed all the atoms, at a fixed lattice. The learned potential PET-MAD, which knows no charge, relaxed 12 starts of the bare defect and 50 with the passivant, and proposed their forms. Rough neutral single points, and then the relaxed states' orbitals, suggested which charges could be stable with the Fermi level between about -1.6 and 2.5 eV on HSE06's scale below. No charge past ±4 was tried, nor past ±2 in a cell that differs from the clean one only by an O atom or an added H. r²SCAN relaxed the likeliest forms, and any that were built by rule, with the charge +1, 0 or −1 when bare and 0 with the passivant. In each charge that the passivated one held, it also relaxed any new form among the lowest two that another learned potential found from those forms and 32 or more distortions. For the passivated defect that search had two rounds, whose starts and forms are counted together, repeats included. The second had more and other distortions, and handed up to twice as many forms to r²SCAN. HSE06 relaxed the lowest of them, and further starts. Each charge's lowest state was then solved again with a free spin and a search for lower electronic states. A charge counts only if it stays at the defect, and its periodic images are removed by this study's own solution of Komsa and Pasquarello's model for layered dielectrics. The single points are only of the charges that HSE06 holds. So small a cell can't show a shallow level. A layer's band edges are calculated apart, in the same functional on a k-mesh, and lined up by the potential at its inner atoms. They are the bulk material's, and lack a thin layer's confinement, though a monolayer's are those of the lone sheet. A crystal's have r²SCAN's shift from spin–orbit coupling, which nothing else has, and a glass's lie in the tails of its bands. No energy has vibrations or temperature.", "known_errors": "Against 10 measured activation energies of H₂'s reaction with dangling bonds and of the H's loss, with zero-point terms, HSE06 was 0.35 eV off on average (16% of their size). That missed our marks, but beat predicting no change between like cases. The others' mean misses were: HISS 0.36 eV (17%), r²SCAN 0.39 eV (18%). At the Si and Ge of a channel, its barriers counted from H₂ in the gas were on average 0.33 eV too low (21%), and its energies to free an H atom 0.48 eV too high (18%). Some of the measured barriers count from H₂ dissolved in the oxide, which could move that first error by 0.1 eV (6%) either way. Those are all in Si, SiGe, SiC or SiO₂, and no other material's, passivant's or step's energy was checked. r²SCAN's anharmonic X–H stretches were on average 2.6% from 12 measured ones, some of them on free surfaces. That failed our check, as it did no better between like cases than predicting no change. Against 10 measured levels of dangling bonds at Si and SiC under SiO₂, HSE06 was 0.58 eV off on average (28% of the gap). That failed our check, as it did no better between like cases than predicting no change. On Si its +1/0 levels were on average 0.31 eV too low (28%), and its 0/−1 levels 0.13 eV too high (12%). On SiC those of a C adatom over a second-layer C, which may not be the measured centre, were 2.01 eV too high (62%). Against 46 measured levels of main-group defects in bulk crystals, placed in the middle of such stacks' channels, HSE06 gave a value for 43, and was 0.13 eV off on average (7% of the gap). That missed our marks, but beat predicting no change between like cases. Against 24 measured levels of transition metals placed likewise, HSE06 was 0.18 eV off on average (13% of the gap). That passed our check. Against 9 measured levels in insulators, which are less surely assigned, HSE06 gave a value for 7, and was 0.54 eV off on average (8% of the insulator's calculated gap), mostly too low. That missed our marks, but beat predicting no change between like cases. Against 36 measured valence offsets at insulators, HSE06 was 0.73 eV off on average (36% of their size), mostly too low. That missed our marks, but beat predicting no change between like cases. HSE06's isotropic hyperfine couplings were a median of 22% from 9 measured ones. That missed our marks, but beat predicting no change between like cases. A 4×4 k-mesh moved r²SCAN's formation energies of seven defects by up to 0.03 eV (about 1%) in a stack on Si that is 12 Å wide, and a Si vacancy's by 0.18 eV (about 5%) in one of 11 Å. The search for forms had one round unless the method says two, and it can miss a lower one, above all in a glass. After one round, a harder search put some charge over 0.1 eV lower in r²SCAN in 18 of 70 random defects, by 0.55 eV on average (19% of those formation energies) and up to 1.3. After two, a third round did so in 8 of 50 others, by 0.47 eV on average (23% of those formation energies) and up to 1.0. A state with fewer than two unpaired electrons had our DFT code's light search for lower electronic states, and its standard one lowered none of 180 such states. In 139 defects, VASP's r²SCAN levels on the same structures differed by 0.02 eV on average (0.8% of the first layer's HSE06 gap). In 73 cases drawn at random, a wider search from another seed found a passivated form over 0.1 eV lower in r²SCAN for 21, by up to 3.44 eV (74% of its binding energy). In 69 cases, VASP's r²SCAN binding energy on the same structures differed by 0.03 eV on average (0.5%).", "notes": ["The stack was built round an H atom at this site, so a larger passivant may have less room than one that was there as the insulator grew.", "In each charge the search preferred forms in which the passivant stays as a cap on that atom. One with other bonds can be lower.", "Bare: In r²SCAN charge 0 lies 0.57 eV lower, by its relaxation alone, once the defect has moved to a site nearby, which isn't counted here.", "Bare: The defect may have further levels in its own layer's wider gap, since a charge whose orbital lies in the bands of Ge can't be kept on it here.", "Bare: At a level outside the gap of Ge, one of the two charges would in time give its carrier to those bands. It stays at the defect here, since this thin cell's gap is wider or its own atoms hold it.", "With the passivant: No other charge was run, as no form had an orbital at the defect that could take one in that range. This cell can't show a shallow level.", "With the passivant: The defect may have further levels in its own layer's wider gap, since a charge whose orbital lies in the bands of Ge can't be kept on it here."], "conventions": "Edges, levels and orbitals count from each functional's own valence edge of Ge, where that layer comes nearest to the bare defect. A built-in field makes that edge vary with depth, which moves any energy that changes the charge. A binding energy is what it takes to remove the passivant, and a reaction energy is negative where passivation gives energy off. An energy at an edge or at mid-gap has the Fermi level there in Ge, and each defect in its lowest held charge. Atoms keep their numbers in the clean stack, added ones follow those, and z runs across the layers. Each near atom is at its periodic image nearest the defect, so a bond may cross the cell's edge. An IAO charge is an atom's charge in our DFT code's intrinsic atomic orbitals.", "band_edges_eV": {"HSE06": {"Ge": {"valence": 0.0, "conduction": 0.67}, "amorphous SiO₂": {"valence": -3.73, "conduction": 3.74}}, "HISS": {"Ge": {"valence": 0.0, "conduction": 0.93}, "amorphous SiO₂": {"valence": -4.24, "conduction": 4.3}}, "TASK": {"Ge": {"valence": 0.0, "conduction": 0.73}, "amorphous SiO₂": {"valence": -3.37, "conduction": 5.12}}, "r²SCAN": {"Ge": {"valence": 0.0, "conduction": 0.26}, "amorphous SiO₂": {"valence": -3.05, "conduction": 3.31}}, "G₀W₀ from HSE06, in the bulk crystal, on HSE06's scale, with no like correction to the defect's levels": {"known_error": "G₀W₀'s edges aren't shown to be better than the hybrids'.", "Ge": {"valence": -0.51, "conduction": 0.27}}}, "binding_energy_eV": {"against a free OH radical": {"with both in charge 0": {"HSE06": 5.5, "HISS": 5.65, "r²SCAN": 5.59}, "at the valence edge": {"HSE06": 4.28, "HISS": 4.31, "r²SCAN": 4.59}, "at mid-gap": {"HSE06": 4.61, "HISS": 4.77, "r²SCAN": 4.72}, "at the conduction edge": {"HSE06": 4.94, "HISS": 5.24, "r²SCAN": 4.86}}}, "reaction_energy_at_mid-gap_eV": {"exchanging atoms with O₂ molecules and H₂ molecules": {"HSE06": -4.22, "HISS": -4.54, "r²SCAN": -4.27}, "from H₂O, giving off 1/2 H₂": {"HSE06": -1.61, "HISS": -1.78, "r²SCAN": -1.79}}, "effect on the gap of Ge": {"bare, it has the charge +1 across the gap, as a fixed charge or an ionised donor; with the passivant, it is neutral across the gap": ["HSE06", "HISS", "r²SCAN"]}, "lowest_held_charges_as_the_Fermi_level_rises_through_that_gap": {"bare": {"HSE06": ["+1"], "HISS": ["+1"], "TASK": ["+1"], "r²SCAN": ["+1"]}, "passivated": {"HSE06": ["0"], "HISS": ["0"], "r²SCAN": ["0"]}}, "charge_transition_levels_eV": {"bare": {"+1/0, which are never the lowest together in HSE06": {"HSE06": 1.22, "HISS": 1.34, "TASK": 0.78, "r²SCAN": 1.0}, "+1/−1": {"HSE06": 1.07, "HISS": 1.33, "TASK": 0.87, "r²SCAN": 0.82}, "0/−1, which are never the lowest together in HSE06": {"HSE06": 0.93, "HISS": 1.31, "TASK": 0.96, "r²SCAN": 0.65}}, "passivated": "No deep level was found."}, "agreement_of_the_functionals": {"spread_of_the_binding_energy_at_mid-gap": "0.16 eV, or 3% of HSE06's binding energy", "all_give_the_reaction_with_the_elements_one_sign": true, "all_give_one_effect_on_the_gap": true}, "bare_at_mid-gap_in_HSE06": [{"charge": "+1", "net_spin_moment_mu_B": 0, "atoms": [{"atom": "Si100", "bonds_angstrom": {"O140": 1.586, "O150": 1.588, "O184": 1.746, "Ge8": 2.431}, "bond_angles_degrees": [99.1, 106.1, 107.6, 111.7, 112.1, 120.2], "iao_charge": 1.46, "iao_charge_in_the_clean_stack": 1.19}], "new_bonds_angstrom": {"Si100–O184": 1.75}, "largest_move_of_a_host_atom_angstrom": {"within 5 Å": 1.55, "beyond": 0.2}, "included_correction_for_periodic_images_eV": 0.04}], "passivated_in_HSE06": [{"charge": "0", "net_spin_moment_mu_B": 0, "atoms": [{"atom": "O202", "bonds_angstrom": {"H203": 0.966, "Si100": 1.608}, "bond_angles_degrees": [128.2], "iao_charge": -0.85}, {"atom": "H203", "bonds_angstrom": {"O202": 0.966}, "iao_charge": 0.4}, {"atom": "Si100", "bonds_angstrom": {"O150": 1.599, "O202": 1.608, "O140": 1.627, "Ge8": 2.352}, "bond_angles_degrees": [96.1, 100.1, 110.8, 113.9, 114.6, 120.0], "iao_charge": 1.5, "iao_charge_in_the_clean_stack": 1.19}], "new_bonds_angstrom": {"Si100–O202": 1.61, "O202–H203": 0.97}, "largest_move_of_a_host_atom_angstrom": {"within 5 Å": 0.09, "beyond": 0.05}, "included_correction_for_periodic_images_eV": 0.0, "near_atoms_angstrom": {"O202": [0.42, 0.02, -0.01], "H203": [0.44, -0.51, -0.82], "Si100": [-0.86, 0.49, 0.84], "O140": [-2.02, 1.2, -0.06], "O150": [-1.49, -0.65, 1.77], "O133": [1.09, -1.48, -2.3], "O192": [-1.99, -0.27, -2.2], "Ge8": [0.19, 1.69, 2.56], "Si113": [-2.44, 1.17, -1.62], "O183": [-1.39, -3.14, 0.16], "O188": [2.43, 0.77, -2.5], "O145": [1.19, 2.97, 1.79], "O185": [2.63, 2.54, -0.56], "Si130": [0.35, -2.91, -2.57], "Si111": [2.17, -0.65, -3.19], "O168": [-1.23, -2.72, -2.62], "O132": [3.27, 1.47, 1.73], "Si106": [3.44, 1.44, -1.43], "O190": [4.0, 0.26, -0.49], "Ge7": [-2.68, -1.57, 2.67], "O143": [0.67, -3.91, -1.34]}}], "hydrogen's_vibrations_in_r²SCAN": {"charge": "0", "stretches_with_only_that_bond's_atoms_moving_per_cm": [{"bond": "O202–H203", "length_angstrom": 0.969, "with_H": {"harmonic": 3632, "anharmonic_fundamental": 3402}, "with_D": {"harmonic": 2644, "anharmonic_fundamental": 2523}}]}, "run_times": ["r²SCAN relaxation in our DFT code, 9 runs (200 to 202 atoms): 65 to 1,489 s each on 16 vCPUs (AMD EPYC, AMD EPYC 9755, AMD EPYC 9R45, Intel Xeon, Intel Xeon 6975P-C).", "search of the defect's forms with the learned potential PET-MAD, 3 runs (200 to 202 atoms): 236 to 307 s each on 16 vCPUs (AMD EPYC).", "r²SCAN single point with a search for lower states in our DFT code, 5 runs (200 to 202 atoms): 143 to 896 s each on 16 vCPUs (AMD EPYC, AMD EPYC 9755, Intel Xeon).", "r²SCAN rough single points on the proposed forms in our DFT code, 3 runs (200 to 202 atoms): 180 to 393 s each on 16 vCPUs (Intel Xeon).", "HSE06 relaxation in our DFT code, 4 runs (200 to 202 atoms): 404 to 1,125 s each on 16 vCPUs (AMD EPYC, Intel Xeon, Intel Xeon 6975P-C).", "HSE06 single point with a search for lower states in our DFT code (201 atoms): 45 s on one H200.", "HSE06 relaxation in our DFT code (200 atoms): 676 s on 32 vCPUs (Intel Xeon).", "HSE06 single point with a search for lower states in our DFT code, 3 runs (200 atoms): 40 to 55 s each on one H100.", "HISS single point with a search for lower states in our DFT code, 4 runs (200 to 202 atoms): 54 to 67 s each on one H100.", "HISS single point with a search for lower states in our DFT code (201 atoms): 64 s on one H200.", "TASK single point with a search for lower states in our DFT code, 2 runs (200 atoms): 15 to 17 s each on one H100.", "TASK single point with a search for lower states in our DFT code, 2 runs (200 to 201 atoms): 155 to 654 s each on 16 vCPUs (AMD EPYC, Intel Xeon).", "relaxations with a learned potential, and not DFT, 2 runs (202 atoms): 4 to 12 s each on one shared H100.", "HSE06 single point with a search for lower states in our DFT code (202 atoms): 1,322 s on 32 vCPUs (AMD EPYC 9755).", "r²SCAN displacements of hydrogen in our DFT code (202 atoms): 444 s on 16 vCPUs (AMD EPYC)."]}